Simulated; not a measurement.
{"formula": "Cs2GeS3", "space_group": "C2/m", "property": "Bader charges", "method": {"name": "r²SCAN+rVV10, with Bader's analysis of the density", "program": "our DFT code", "known_error": "In our tests on over 100 crystals, our DFT code's and VASP's mean charges of an element differed by 0.01 e in the median, and by about 0.3 e at most, in perchlorates, where our DFT code's match a calculation with all the electrons."}, "notes": ["Sites are numbered by element in the order of the structure's list, and are given only where an element's atoms differ by 0.05 e or more.", "A Bader charge is not an oxidation state: in a salt it's usually smaller, and in an alloy it also counts how the atoms share the space.", "Our own script averages the atoms' charges, and gives any maximum of the density on a bond between two like atoms of a non-metal or metalloid to those atoms.", "The remaining notes are on the crystal's structure and ground state.", "The gap in r²SCAN+rVV10 is typically 20 to 30% too narrow, by our tests."], "values": {"mean_charges_e": {"Cs": 0.82, "Ge": 1.41, "S": -1.02}, "charges_of_unlike_sites_e": {"S1": -0.95, "S2": -1.06, "S3": -1.04}, "mean_basin_volumes_Å3": {"Cs": 38.9, "Ge": 13.3, "S": 36.0}}, "structure": {"cell": {"a": 13.686, "b": 7.159, "c": 9.911, "beta": 124.47}, "sites": [["Cs", "4i", 0.0798, 0, 0.3576], ["Cs", "4i", 0.2996, 0, 0.1834], ["Ge", "4i", 0.3847, 0, 0.8189], ["S", "4g", 0, 0.2659, 0], ["S", "4i", 0.2111, 0, 0.7753], ["S", "4i", 0.3913, 0, 0.6065]], "relaxed_in": "r²SCAN+rVV10", "starting_structure": "a calculated one from the Open Quantum Materials Database"}, "ground_state": {"method": "r²SCAN+rVV10", "program": "our DFT code", "energy_above_hull_meV_per_atom": 0, "magnetic_order": "none"}, "notes_on_the_results": {"notes": ["The remaining notes are on the crystal's structure and ground state.", "The crystal's relaxation began in space group P-1 with 12 atoms in the primitive cell, and ended within 0.03 Å of the higher symmetry of space group C2/m."]}, "run_times": {"this_property": ["Our DFT code, r²SCAN+rVV10 single point with Bader charges (12 atoms, 120 k-points): 22 s on 16 vCPUs (Intel Xeon)."]}}